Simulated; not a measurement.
{"material": "amorphous Si₀.₇Mg₀.₃O₁.₇ on 4H-SiC", "family": "amorphous insulators on GaN and silicon carbide", "design": {"channel": "4H-SiC", "host": "Si", "guest": "Mg", "share": 0.3, "nitrogen": 0}, "what": "one periodic stack of amorphous Si₀.₇Mg₀.₃O₁.₇ and 4H-SiC(0001), with two interfaces", "formula": "Mg12C120H24O80Si148", "method": "Quenched from the melt with the learned potential PET-MAD, and partly relaxed in r²SCAN with the channel's inner planes held. The barriers use this stack's line-up, HSE06 edges for the channel, and dielectric-dependent PBE0 edges for the vibrating glass. The channel is two mirrored halves, whose backs are capped with hydrogen and face each other across a gap.", "check_against_measurements": {"summary": "Barriers for holes were compared with 18 photoemission values from three groups, mostly of simple oxides on GaN. A change of insulator within one group's values was 0.63 eV off, against 1.03 eV for predicting no change, but among the metal oxides alone it was hardly better than predicting no change. Barriers for electrons failed the same check (1.6 eV off, no better than no change), and oxynitrides, the interface's own dipole and the other properties are unchecked.", "properties": {"barrier for holes": {"bar": "missed, with an error in a change of 0.63 eV, where 0.5 was allowed and predicting no change gives 1.03", "least_change_taken_as_resolved": "0.65 eV"}}, "failed": {"barrier for electrons": "an error in a change of 1.63 eV, against a bar of 0.50 and 1.60 for predicting no change"}}, "known_limit": "Against 12 measured cases on GaN and SiC, ten of this method's conduction edges were within about 0.8 eV, as often high as low. MgO's was about 3 eV too low, and that of an oxide of Al and Ti 1.5 eV too high. So a change in the barrier for electrons between insulators was no better than predicting none.", "caveats": ["By our own rule, a cell is partly crystallised if its cations' strongest Bragg peak is over half a perfect crystal's. Glassy ones have 0.15 to 0.4 of it, and some lie between.", "The hybrid's gaps of these glasses can miss those of real films by about 2 eV either way. Silica's is 9.9 eV against a measured 8.9 (Afanas'ev and Stesmans, 2000), and MgO's barriers on GaN are 2.3 eV for holes and 0.1 for electrons, against a measured 1.2 and 2.8 (Supardan and colleagues, 2019)."], "against_photoemission": "This very pair wasn't compared. In the check's SiO₂ on 4H-SiC, the insulator's conduction edge over the channel's valence edge is 0.13 eV above one group's measured value, and the barrier for holes is 0.88 eV above one group's measured value. This design may miss by another amount.", "quench_ps": 13.8, "partly_crystallised": false, "strongest_bragg_peak_of_the_cations": 0.213, "barriers_ev": {"electrons": 2.743, "holes": 2.563}, "r2scan_gap_at_one_k_point_ev": 2.969, "largest_force_left_ev_angstrom": 0.101, "structure_from_learned_potential": {"lattice_angstrom": [[9.228, 5.328, 0.0], [-9.228, 5.328, 0.0], [0.0, 0.0, 45.916]], "sites_fractional": [["Si", 0.0, 0.5037, 0.5946], ["Si", 0.1657, 0.8367, 0.5949], ["Si", 0.0021, 0.0083, 0.5971], ["Si", 0.1773, 0.3397, 0.5994], ["Si", 0.3303, 0.6698, 0.5954], ["Si", 0.3276, 0.1632, 0.5983], ["Si", 0.505, 0.5072, 0.5973], ["Si", 0.67, 0.8369, 0.596], ["Si", 0.4942, 0.0003, 0.5967], ["Si", 0.6705, 0.3329, 0.5969], ["Si", 0.833, 0.6695, 0.5957], ["Si", 0.8327, 0.1684, 0.5972], ["C", 0.1654, 0.67, 0.5811], ["C", 0.3316, 0.0008, 0.5822], ["C", 0.1679, 0.1727, 0.5831], ["C", 0.3371, 0.505, 0.5837], ["C", 0.5009, 0.8356, 0.5839], ["C", 0.5008, 0.3349, 0.5857], ["C", 0.6681, 0.6703, 0.5819], ["C", 0.8337, 0.0041, 0.5832], ["C", 0.6652, 0.1653, 0.5831], ["C", 0.8325, 0.5018, 0.5827], ["C", 0.9997, 0.8378, 0.5833], ["C", 0.0037, 0.3354, 0.585], ["Si", 0.1665, 0.6674, 0.5409], ["Si", 0.3329, 0.0002, 0.5416], ["Si", 0.1669, 0.1682, 0.5424], ["Si", 0.3338, 0.5003, 0.5422], ["Si", 0.5002, 0.8338, 0.5421], ["Si", 0.4999, 0.3335, 0.543], ["Si", 0.6666, 0.6671, 0.5414], ["Si", 0.8335, 0.0009, 0.542], ["Si", 0.6661, 0.1661, 0.542], ["Si", 0.8328, 0.5002, 0.5416], ["Si", 0.0, 0.8344, 0.5419], ["Si", 0.0011, 0.3331, 0.5426], ["C", 0.1667, 0.5, 0.5284], ["C", 0.3333, 0.8333, 0.5284], ["C", 0.1667, 1.0, 0.5284], ["C", 0.3333, 0.3333, 0.5284], ["C", 0.5, 0.6667, 0.5284], ["C", 0.5, 0.1667, 0.5284], ["C", 0.6667, 0.5, 0.5284], ["C", 0.8333, 0.8333, 0.5284], ["C", 0.6667, 1.0, 0.5284], ["C", 0.8333, 0.3333, 0.5284], ["C", 0.0, 0.6667, 0.5284], ["C", 0.0, 0.1667, 0.5284], ["Si", 0.1667, 0.5, 0.4872], ["Si", 0.3333, 0.8333, 0.4872], ["Si", 0.1667, 1.0, 0.4872], ["Si", 0.3333, 0.3333, 0.4872], ["Si", 0.5, 0.6667, 0.4872], ["Si", 0.5, 0.1667, 0.4872], ["Si", 0.6667, 0.5, 0.4872], ["Si", 0.8333, 0.8333, 0.4872], ["Si", 0.6667, 1.0, 0.4872], ["Si", 0.8333, 0.3333, 0.4872], ["Si", 0.0, 0.6667, 0.4872], ["Si", 0.0, 0.1667, 0.4872], ["C", 0.1667, 0.6667, 0.4734], ["C", 0.3333, 0.0, 0.4734], ["C", 0.1667, 0.1667, 0.4734], ["C", 0.3333, 0.5, 0.4734], ["C", 0.5, 0.8333, 0.4734], ["C", 0.5, 0.3333, 0.4734], ["C", 0.6667, 0.6667, 0.4734], ["C", 0.8333, 0.0, 0.4734], ["C", 0.6667, 0.1667, 0.4734], ["C", 0.8333, 0.5, 0.4734], ["C", 0.0, 0.8333, 0.4734], ["C", 0.0, 0.3333, 0.4734], ["Si", 0.1667, 0.6667, 0.4323], ["Si", 0.3333, 0.0, 0.4323], ["Si", 0.1667, 0.1667, 0.4323], ["Si", 0.3333, 0.5, 0.4323], ["Si", 0.5, 0.8333, 0.4323], ["Si", 0.5, 0.3333, 0.4323], ["Si", 0.6667, 0.6667, 0.4323], ["Si", 0.8333, 0.0, 0.4323], ["Si", 0.6667, 0.1667, 0.4323], ["Si", 0.8333, 0.5, 0.4323], ["Si", 0.0, 0.8333, 0.4323], ["Si", 0.0, 0.3333, 0.4323], ["C", 1.0, 0.5, 0.4187], ["C", 0.1667, 0.8333, 0.4187], ["C", 0.0, 0.0, 0.4187], ["C", 0.1667, 0.3333, 0.4187], ["C", 0.3333, 0.6667, 0.4187], ["C", 0.3333, 0.1667, 0.4187], ["C", 0.5, 0.5, 0.4187], ["C", 0.6667, 0.8333, 0.4187], ["C", 0.5, 1.0, 0.4187], ["C", 0.6667, 0.3333, 0.4187], ["C", 0.8333, 0.6667, 0.4187], ["C", 0.8333, 0.1667, 0.4187], ["Si", 1.0, 0.5, 0.3775], ["Si", 0.1667, 0.8333, 0.3775], ["Si", 0.0, 0.0, 0.3775], ["Si", 0.1667, 0.3333, 0.3775], ["Si", 0.3333, 0.6667, 0.3775], ["Si", 0.3333, 0.1667, 0.3775], ["Si", 0.5, 0.5, 0.3775], ["Si", 0.6667, 0.8333, 0.3775], ["Si", 0.5, 1.0, 0.3775], ["Si", 0.6667, 0.3333, 0.3775], ["Si", 0.8333, 0.6667, 0.3775], ["Si", 0.8333, 0.1667, 0.3775], ["C", 0.1667, 0.6667, 0.3638], ["C", 0.3333, 0.0, 0.3638], ["C", 0.1667, 0.1667, 0.3638], ["C", 0.3333, 0.5, 0.3638], ["C", 0.5, 0.8333, 0.3638], ["C", 0.5, 0.3333, 0.3638], ["C", 0.6667, 0.6667, 0.3638], ["C", 0.8333, 0.0, 0.3638], ["C", 0.6667, 0.1667, 0.3638], ["C", 0.8333, 0.5, 0.3638], ["C", 0.0, 0.8333, 0.3638], ["C", 0.0, 0.3333, 0.3638], ["H", 0.1667, 0.6667, 0.3404], ["H", 0.3333, 0.0, 0.3404], ["H", 0.1667, 0.1667, 0.3404], ["H", 0.3333, 0.5, 0.3404], ["H", 0.5, 0.8333, 0.3404], ["H", 0.5, 0.3333, 0.3404], ["H", 0.6667, 0.6667, 0.3404], ["H", 0.8333, 0.0, 0.3404], ["H", 0.6667, 0.1667, 0.3404], ["H", 0.8333, 0.5, 0.3404], ["H", 0.0, 0.8333, 0.3404], ["H", 0.0, 0.3333, 0.3404], ["Si", 0.9925, 0.5045, 0.9977], ["Si", 0.1699, 0.8424, 0.0001], ["Si", 0.9951, 0.9992, 0.999], ["Si", 0.1738, 0.3317, 0.9969], ["Si", 0.3295, 0.6655, 0.9992], ["Si", 0.3393, 0.1672, 0.0019], ["Si", 0.5053, 0.5026, 0.0007], ["Si", 0.664, 0.837, 0.9996], ["Si", 0.5035, 0.0016, 0.0018], ["Si", 0.6659, 0.3311, 0.0031], ["Si", 0.8338, 0.6727, 0.0013], ["Si", 0.8331, 0.1666, 0.0005], ["C", 0.1623, 0.6685, 0.0118], ["C", 0.336, 0.0002, 0.0149], ["C", 0.1678, 0.1657, 0.0127], ["C", 0.3343, 0.5001, 0.0125], ["C", 0.4961, 0.8315, 0.0138], ["C", 0.5013, 0.335, 0.0149], ["C", 0.6681, 0.6717, 0.014], ["C", 0.8316, 0.0015, 0.0142], ["C", 0.6686, 0.1667, 0.016], ["C", 0.8313, 0.5026, 0.0139], ["C", 0.0021, 0.8362, 0.0139], ["C", 0.0041, 0.3385, 0.0101], ["Si", 0.1654, 0.6669, 0.0542], ["Si", 0.3335, 0.9996, 0.0556], ["Si", 0.1665, 0.1667, 0.0543], ["Si", 0.3332, 0.4997, 0.0542], ["Si", 0.4994, 0.8329, 0.0548], ["Si", 0.4999, 0.3337, 0.0556], ["Si", 0.667, 0.6679, 0.055], ["Si", 0.8328, 0.0001, 0.0548], ["Si", 0.667, 0.166, 0.056], ["Si", 0.8336, 0.5007, 0.0552], ["Si", 0.0006, 0.8341, 0.0549], ["Si", 0.0014, 0.3348, 0.0537], ["C", 0.1667, 0.5, 0.0684], ["C", 0.3333, 0.8333, 0.0684], ["C", 0.1667, 1.0, 0.0684], ["C", 0.3333, 0.3333, 0.0684], ["C", 0.5, 0.6667, 0.0684], ["C", 0.5, 0.1667, 0.0684], ["C", 0.6667, 0.5, 0.0684], ["C", 0.8333, 0.8333, 0.0684], ["C", 0.6667, 1.0, 0.0684], ["C", 0.8333, 0.3333, 0.0684], ["C", 0.0, 0.6667, 0.0684], ["C", 0.0, 0.1667, 0.0684], ["Si", 0.1667, 0.5, 0.1097], ["Si", 0.3333, 0.8333, 0.1097], ["Si", 0.1667, 1.0, 0.1097], ["Si", 0.3333, 0.3333, 0.1097], ["Si", 0.5, 0.6667, 0.1097], ["Si", 0.5, 0.1667, 0.1097], ["Si", 0.6667, 0.5, 0.1097], ["Si", 0.8333, 0.8333, 0.1097], ["Si", 0.6667, 1.0, 0.1097], ["Si", 0.8333, 0.3333, 0.1097], ["Si", 0.0, 0.6667, 0.1097], ["Si", 0.0, 0.1667, 0.1097], ["C", 0.1667, 0.6667, 0.1234], ["C", 0.3333, 0.0, 0.1234], ["C", 0.1667, 0.1667, 0.1234], ["C", 0.3333, 0.5, 0.1234], ["C", 0.5, 0.8333, 0.1234], ["C", 0.5, 0.3333, 0.1234], ["C", 0.6667, 0.6667, 0.1234], ["C", 0.8333, 0.0, 0.1234], ["C", 0.6667, 0.1667, 0.1234], ["C", 0.8333, 0.5, 0.1234], ["C", 0.0, 0.8333, 0.1234], ["C", 0.0, 0.3333, 0.1234], ["Si", 0.1667, 0.6667, 0.1645], ["Si", 0.3333, 0.0, 0.1645], ["Si", 0.1667, 0.1667, 0.1645], ["Si", 0.3333, 0.5, 0.1645], ["Si", 0.5, 0.8333, 0.1645], ["Si", 0.5, 0.3333, 0.1645], ["Si", 0.6667, 0.6667, 0.1645], ["Si", 0.8333, 0.0, 0.1645], ["Si", 0.6667, 0.1667, 0.1645], ["Si", 0.8333, 0.5, 0.1645], ["Si", 0.0, 0.8333, 0.1645], ["Si", 0.0, 0.3333, 0.1645], ["C", 1.0, 0.5, 0.1781], ["C", 0.1667, 0.8333, 0.1781], ["C", 0.0, 0.0, 0.1781], ["C", 0.1667, 0.3333, 0.1781], ["C", 0.3333, 0.6667, 0.1781], ["C", 0.3333, 0.1667, 0.1781], ["C", 0.5, 0.5, 0.1781], ["C", 0.6667, 0.8333, 0.1781], ["C", 0.5, 1.0, 0.1781], ["C", 0.6667, 0.3333, 0.1781], ["C", 0.8333, 0.6667, 0.1781], ["C", 0.8333, 0.1667, 0.1781], ["Si", 1.0, 0.5, 0.2193], ["Si", 0.1667, 0.8333, 0.2193], ["Si", 0.0, 0.0, 0.2193], ["Si", 0.1667, 0.3333, 0.2193], ["Si", 0.3333, 0.6667, 0.2193], ["Si", 0.3333, 0.1667, 0.2193], ["Si", 0.5, 0.5, 0.2193], ["Si", 0.6667, 0.8333, 0.2193], ["Si", 0.5, 1.0, 0.2193], ["Si", 0.6667, 0.3333, 0.2193], ["Si", 0.8333, 0.6667, 0.2193], ["Si", 0.8333, 0.1667, 0.2193], ["C", 0.1667, 0.6667, 0.2331], ["C", 0.3333, 0.0, 0.2331], ["C", 0.1667, 0.1667, 0.2331], ["C", 0.3333, 0.5, 0.2331], ["C", 0.5, 0.8333, 0.2331], ["C", 0.5, 0.3333, 0.2331], ["C", 0.6667, 0.6667, 0.2331], ["C", 0.8333, 0.0, 0.2331], ["C", 0.6667, 0.1667, 0.2331], ["C", 0.8333, 0.5, 0.2331], ["C", 0.0, 0.8333, 0.2331], ["C", 0.0, 0.3333, 0.2331], ["H", 0.1667, 0.6667, 0.2564], ["H", 0.3333, 0.0, 0.2564], ["H", 0.1667, 0.1667, 0.2564], ["H", 0.3333, 0.5, 0.2564], ["H", 0.5, 0.8333, 0.2564], ["H", 0.5, 0.3333, 0.2564], ["H", 0.6667, 0.6667, 0.2564], ["H", 0.8333, 0.0, 0.2564], ["H", 0.6667, 0.1667, 0.2564], ["H", 0.8333, 0.5, 0.2564], ["H", 0.0, 0.8333, 0.2564], ["H", 0.0, 0.3333, 0.2564], ["O", 0.3862, 0.08, 0.6814], ["Si", 0.6783, 0.6782, 0.6459], ["O", 0.2752, 0.2941, 0.7565], ["O", 0.9195, 0.9457, 0.9025], ["O", 0.7902, 0.1862, 0.7636], ["O", 0.933, 0.7305, 0.7923], ["O", 0.666, 0.192, 0.9199], ["O", 0.7994, 0.8132, 0.7329], ["O", 0.364, 0.3201, 0.6796], ["O", 0.6952, 0.5256, 0.8218], ["O", 0.0632, 0.3676, 0.8361], ["O", 0.6876, 0.2592, 0.8649], ["O", 0.3672, 0.7145, 0.7772], ["Si", 0.2721, 0.0276, 0.9438], ["O", 0.1917, 0.1008, 0.9275], ["Si", 0.6839, 0.146, 0.8869], ["O", 0.901, 0.4932, 0.8238], ["O", 0.4721, 0.9928, 0.6317], ["Si", 0.4657, 0.257, 0.6927], ["O", 0.1112, 0.2986, 0.6856], ["O", 0.521, 0.4985, 0.966], ["Si", 0.222, 0.2671, 0.9297], ["O", 0.0261, 0.4333, 0.7832], ["O", 0.6997, 0.3246, 0.6317], ["Si", 0.2658, 0.3887, 0.6693], ["Si", 0.1052, 0.8492, 0.7836], ["Si", 0.7527, 0.2465, 0.655], ["O", 0.4404, 0.8648, 0.8246], ["O", 0.1548, 0.8165, 0.632], ["O", 0.602, 0.6649, 0.9196], ["O", 0.3382, 0.557, 0.6805], ["Mg", 0.4829, 0.7384, 0.9368], ["Mg", 0.4308, 0.083, 0.7875], ["O", 0.2971, 0.6969, 0.7254], ["Mg", 0.7808, 0.6194, 0.752], ["O", 0.8844, 0.3431, 0.6778], ["O", 0.1752, 0.6432, 0.826], ["Si", 0.0468, 0.4849, 0.817], ["O", 0.411, 0.9623, 0.755], ["Mg", 0.1452, 0.9938, 0.6567], ["O", 0.3646, 0.1567, 0.967], ["Si", 0.2747, 0.813, 0.8328], ["O", 0.8108, 0.1658, 0.9649], ["Mg", 0.1711, 0.6839, 0.9386], ["O", 0.2659, 0.8589, 0.8662], ["O", 0.5646, 0.5083, 0.7586], ["Si", 0.9018, 0.3614, 0.7581], ["Si", 0.5547, 0.5053, 0.9311], ["O", 0.853, 0.1253, 0.8163], ["Si", 0.1324, 0.157, 0.7709], ["O", 0.1295, 0.1971, 0.8054], ["Si", 0.7235, 0.0976, 0.7944], ["O", 0.3164, 0.6632, 0.9641], ["O", 0.9741, 0.984, 0.9649], ["Si", 0.3776, 0.8948, 0.8939], ["O", 0.1551, 0.6573, 0.6776], ["O", 0.6199, 0.1532, 0.8065], ["O", 0.8245, 0.1254, 0.8886], ["O", 0.4291, 0.8465, 0.68], ["Mg", 0.5326, 0.5086, 0.8018], ["O", 0.9707, 0.5281, 0.9608], ["O", 0.026, 0.119, 0.8573], ["O", 0.9994, 0.0156, 0.632], ["Si", 0.8483, 0.776, 0.702], ["Si", 0.473, 0.0031, 0.6671], ["O", 0.9807, 0.3679, 0.7272], ["Mg", 0.8112, 0.4464, 0.7064], ["O", 0.2989, 0.6724, 0.6304], ["O", 0.6528, 0.8373, 0.9645], ["O", 0.8249, 0.1667, 0.6336], ["O", 0.5292, 0.672, 0.8146], ["O", 0.4595, 0.2549, 0.7281], ["Si", 0.867, 0.6324, 0.8237], ["O", 0.3367, 0.7481, 0.9109], ["O", 0.9879, 0.6821, 0.9178], ["Si", 0.0177, 0.2002, 0.8284], ["O", 0.7023, 0.4891, 0.9261], ["Si", 0.3117, 0.7918, 0.7541], ["O", 0.5293, 0.5406, 0.6331], ["O", 0.9945, 0.1277, 0.754], ["O", 0.9428, 0.74, 0.8494], ["O", 0.1441, 0.7546, 0.7619], ["Si", 0.3101, 0.6863, 0.6914], ["Mg", 0.8133, 0.8562, 0.9398], ["Si", 0.8637, 0.58, 0.9409], ["O", 0.6413, 0.1075, 0.6738], ["O", 0.8714, 0.6441, 0.7109], ["Mg", 0.9818, 0.813, 0.8868], ["O", 0.2141, 0.3619, 0.6347], ["Mg", 0.8626, 0.0005, 0.6623], ["O", 0.8119, 0.4421, 0.7517], ["Si", 0.1518, 0.6662, 0.643], ["O", 0.2241, 0.9033, 0.8111], ["O", 0.3918, 0.3789, 0.9194], ["Si", 0.4455, 0.3368, 0.7567], ["Si", 0.6684, 0.1712, 0.9535], ["O", 0.1895, 0.87, 0.963], ["O", 0.0103, 0.5257, 0.6302], ["O", 0.7015, 0.7125, 0.6798], ["Si", 0.9651, 0.1072, 0.8904], ["O", 0.9732, 0.9094, 0.6836], ["O", 0.8368, 0.6792, 0.965], ["Si", 0.4978, 0.7869, 0.8008], ["O", 0.3442, 0.9914, 0.9169], ["O", 0.1418, 0.0047, 0.7712], ["Mg", 0.6825, 0.3318, 0.8284], ["O", 0.6326, 0.3458, 0.6842], ["O", 0.0932, 0.2489, 0.9081], ["Mg", 0.8134, 0.9999, 0.7392], ["O", 0.6847, 0.8283, 0.6324], ["O", 0.5433, 0.9808, 0.8837], ["O", 0.194, 0.3217, 0.9615], ["O", 0.6426, 0.9269, 0.785], ["O", 0.672, 0.3136, 0.9679], ["O", 0.8138, 0.6678, 0.6315], ["O", 0.301, 0.1338, 0.6319], ["Si", 0.9606, 0.2683, 0.6991], ["O", 0.8546, 0.0963, 0.6996], ["O", 0.4632, 0.2795, 0.7887], ["O", 0.5253, 0.0226, 0.9659]]}, "structure_after_r2scan": {"lattice_angstrom": [[9.228, 5.328, 0.0], [-9.228, 5.328, 0.0], [0.0, 0.0, 45.916]], "sites_fractional": [["Si", 0.9994, 0.5001, 0.595], ["Si", 0.1656, 0.8328, 0.5952], ["Si", 0.0021, 0.0041, 0.5972], ["Si", 0.1763, 0.3352, 0.5985], ["Si", 0.33, 0.6658, 0.5953], ["Si", 0.3275, 0.1596, 0.5983], ["Si", 0.5037, 0.5032, 0.5971], ["Si", 0.6693, 0.8335, 0.5957], ["Si", 0.4942, 0.9964, 0.5963], ["Si", 0.6705, 0.3294, 0.5974], ["Si", 0.8323, 0.666, 0.5957], ["Si", 0.833, 0.1646, 0.5969], ["C", 0.1649, 0.6665, 0.5812], ["C", 0.3315, 0.9974, 0.5822], ["C", 0.1675, 0.1686, 0.5829], ["C", 0.3365, 0.5018, 0.5833], ["C", 0.5004, 0.8321, 0.5837], ["C", 0.501, 0.3317, 0.5858], ["C", 0.6675, 0.6671, 0.5818], ["C", 0.8338, 0.0007, 0.5831], ["C", 0.6653, 0.1625, 0.5831], ["C", 0.8322, 0.4986, 0.5829], ["C", 0.9997, 0.8342, 0.5834], ["C", 0.0031, 0.3325, 0.5848], ["Si", 0.1663, 0.6669, 0.5411], ["Si", 0.3327, 0.9996, 0.5417], ["Si", 0.1668, 0.1673, 0.5423], ["Si", 0.334, 0.5, 0.5421], ["Si", 0.5001, 0.8331, 0.5421], ["Si", 0.5, 0.3328, 0.5431], ["Si", 0.6665, 0.6666, 0.5414], ["Si", 0.8335, 0.0004, 0.542], ["Si", 0.666, 0.1656, 0.5421], ["Si", 0.8327, 0.4997, 0.5418], ["Si", 0.0001, 0.8338, 0.5421], ["Si", 0.001, 0.3327, 0.5426], ["C", 0.1667, 0.5, 0.5284], ["C", 0.3333, 0.8333, 0.5284], ["C", 0.1667, 1.0, 0.5284], ["C", 0.3333, 0.3333, 0.5284], ["C", 0.5, 0.6667, 0.5284], ["C", 0.5, 0.1667, 0.5284], ["C", 0.6667, 0.5, 0.5284], ["C", 0.8333, 0.8333, 0.5284], ["C", 0.6667, 1.0, 0.5284], ["C", 0.8333, 0.3333, 0.5284], ["C", 0.0, 0.6667, 0.5284], ["C", 0.0, 0.1667, 0.5284], ["Si", 0.1667, 0.5, 0.4872], ["Si", 0.3333, 0.8333, 0.4872], ["Si", 0.1667, 1.0, 0.4872], ["Si", 0.3333, 0.3333, 0.4872], ["Si", 0.5, 0.6667, 0.4872], ["Si", 0.5, 0.1667, 0.4872], ["Si", 0.6667, 0.5, 0.4872], ["Si", 0.8333, 0.8333, 0.4872], ["Si", 0.6667, 1.0, 0.4872], ["Si", 0.8333, 0.3333, 0.4872], ["Si", 0.0, 0.6667, 0.4872], ["Si", 0.0, 0.1667, 0.4872], ["C", 0.1667, 0.6667, 0.4734], ["C", 0.3333, 0.0, 0.4734], ["C", 0.1667, 0.1667, 0.4734], ["C", 0.3333, 0.5, 0.4734], ["C", 0.5, 0.8333, 0.4734], ["C", 0.5, 0.3333, 0.4734], ["C", 0.6667, 0.6667, 0.4734], ["C", 0.8333, 0.0, 0.4734], ["C", 0.6667, 0.1667, 0.4734], ["C", 0.8333, 0.5, 0.4734], ["C", 0.0, 0.8333, 0.4734], ["C", 0.0, 0.3333, 0.4734], ["Si", 0.1667, 0.6667, 0.4323], ["Si", 0.3333, 0.0, 0.4323], ["Si", 0.1667, 0.1667, 0.4323], ["Si", 0.3333, 0.5, 0.4323], ["Si", 0.5, 0.8333, 0.4323], ["Si", 0.5, 0.3333, 0.4323], ["Si", 0.6667, 0.6667, 0.4323], ["Si", 0.8333, 0.0, 0.4323], ["Si", 0.6667, 0.1667, 0.4323], ["Si", 0.8333, 0.5, 0.4323], ["Si", 0.0, 0.8333, 0.4323], ["Si", 0.0, 0.3333, 0.4323], ["C", 1.0, 0.5, 0.4187], ["C", 0.1667, 0.8333, 0.4187], ["C", 0.0, 0.0, 0.4187], ["C", 0.1667, 0.3333, 0.4187], ["C", 0.3333, 0.6667, 0.4187], ["C", 0.3333, 0.1667, 0.4187], ["C", 0.5, 0.5, 0.4187], ["C", 0.6667, 0.8333, 0.4187], ["C", 0.5, 1.0, 0.4187], ["C", 0.6667, 0.3333, 0.4187], ["C", 0.8333, 0.6667, 0.4187], ["C", 0.8333, 0.1667, 0.4187], ["Si", 1.0, 0.5, 0.3775], ["Si", 0.1667, 0.8333, 0.3775], ["Si", 0.0, 0.0, 0.3775], ["Si", 0.1667, 0.3333, 0.3775], ["Si", 0.3333, 0.6667, 0.3775], ["Si", 0.3333, 0.1667, 0.3775], ["Si", 0.5, 0.5, 0.3775], ["Si", 0.6667, 0.8333, 0.3775], ["Si", 0.5, 1.0, 0.3775], ["Si", 0.6667, 0.3333, 0.3775], ["Si", 0.8333, 0.6667, 0.3775], ["Si", 0.8333, 0.1667, 0.3775], ["C", 0.1667, 0.6667, 0.3638], ["C", 0.3333, 0.0, 0.3638], ["C", 0.1667, 0.1667, 0.3638], ["C", 0.3333, 0.5, 0.3638], ["C", 0.5, 0.8333, 0.3638], ["C", 0.5, 0.3333, 0.3638], ["C", 0.6667, 0.6667, 0.3638], ["C", 0.8333, 0.0, 0.3638], ["C", 0.6667, 0.1667, 0.3638], ["C", 0.8333, 0.5, 0.3638], ["C", 0.0, 0.8333, 0.3638], ["C", 0.0, 0.3333, 0.3638], ["H", 0.1667, 0.6667, 0.3404], ["H", 0.3333, 0.0, 0.3404], ["H", 0.1667, 0.1667, 0.3404], ["H", 0.3333, 0.5, 0.3404], ["H", 0.5, 0.8333, 0.3404], ["H", 0.5, 0.3333, 0.3404], ["H", 0.6667, 0.6667, 0.3404], ["H", 0.8333, 0.0, 0.3404], ["H", 0.6667, 0.1667, 0.3404], ["H", 0.8333, 0.5, 0.3404], ["H", 0.0, 0.8333, 0.3404], ["H", 0.0, 0.3333, 0.3404], ["Si", 0.992, 0.5023, 0.9982], ["Si", 0.1689, 0.8403, 0.0003], ["Si", 0.9943, 0.9973, 0.9991], ["Si", 0.1732, 0.3296, 0.997], ["Si", 0.3288, 0.6639, 0.9995], ["Si", 0.3376, 0.1648, 0.0016], ["Si", 0.5041, 0.5006, 0.0007], ["Si", 0.6626, 0.8349, 0.9997], ["Si", 0.5026, 0.0003, 0.0019], ["Si", 0.665, 0.3299, 0.0031], ["Si", 0.8328, 0.6703, 0.0015], ["Si", 0.8325, 0.1651, 0.0007], ["C", 0.1617, 0.6669, 0.0121], ["C", 0.3352, 0.9989, 0.0149], ["C", 0.1671, 0.164, 0.0127], ["C", 0.3338, 0.4985, 0.0125], ["C", 0.4954, 0.8305, 0.0139], ["C", 0.4999, 0.3331, 0.0147], ["C", 0.6671, 0.6697, 0.0141], ["C", 0.831, 0.0001, 0.0142], ["C", 0.668, 0.1657, 0.016], ["C", 0.8306, 0.5009, 0.0141], ["C", 0.0011, 0.8344, 0.0139], ["C", 0.0038, 0.3367, 0.0102], ["Si", 0.1653, 0.6666, 0.0542], ["Si", 0.3334, 0.9993, 0.0555], ["Si", 0.1665, 0.1663, 0.0542], ["Si", 0.3332, 0.4993, 0.0541], ["Si", 0.4993, 0.8327, 0.0548], ["Si", 0.4996, 0.3332, 0.0554], ["Si", 0.6667, 0.6676, 0.0549], ["Si", 0.8326, 0.9999, 0.0547], ["Si", 0.6668, 0.1658, 0.0559], ["Si", 0.8333, 0.5004, 0.0551], ["Si", 0.0004, 0.8338, 0.0548], ["Si", 0.0014, 0.3344, 0.0536], ["C", 0.1667, 0.5, 0.0684], ["C", 0.3333, 0.8333, 0.0684], ["C", 0.1667, 1.0, 0.0684], ["C", 0.3333, 0.3333, 0.0684], ["C", 0.5, 0.6667, 0.0684], ["C", 0.5, 0.1667, 0.0684], ["C", 0.6667, 0.5, 0.0684], ["C", 0.8333, 0.8333, 0.0684], ["C", 0.6667, 1.0, 0.0684], ["C", 0.8333, 0.3333, 0.0684], ["C", 0.0, 0.6667, 0.0684], ["C", 0.0, 0.1667, 0.0684], ["Si", 0.1667, 0.5, 0.1097], ["Si", 0.3333, 0.8333, 0.1097], ["Si", 0.1667, 1.0, 0.1097], ["Si", 0.3333, 0.3333, 0.1097], ["Si", 0.5, 0.6667, 0.1097], ["Si", 0.5, 0.1667, 0.1097], ["Si", 0.6667, 0.5, 0.1097], ["Si", 0.8333, 0.8333, 0.1097], ["Si", 0.6667, 1.0, 0.1097], ["Si", 0.8333, 0.3333, 0.1097], ["Si", 0.0, 0.6667, 0.1097], ["Si", 0.0, 0.1667, 0.1097], ["C", 0.1667, 0.6667, 0.1234], ["C", 0.3333, 0.0, 0.1234], ["C", 0.1667, 0.1667, 0.1234], ["C", 0.3333, 0.5, 0.1234], ["C", 0.5, 0.8333, 0.1234], ["C", 0.5, 0.3333, 0.1234], ["C", 0.6667, 0.6667, 0.1234], ["C", 0.8333, 0.0, 0.1234], ["C", 0.6667, 0.1667, 0.1234], ["C", 0.8333, 0.5, 0.1234], ["C", 0.0, 0.8333, 0.1234], ["C", 0.0, 0.3333, 0.1234], ["Si", 0.1667, 0.6667, 0.1645], ["Si", 0.3333, 0.0, 0.1645], ["Si", 0.1667, 0.1667, 0.1645], ["Si", 0.3333, 0.5, 0.1645], ["Si", 0.5, 0.8333, 0.1645], ["Si", 0.5, 0.3333, 0.1645], ["Si", 0.6667, 0.6667, 0.1645], ["Si", 0.8333, 0.0, 0.1645], ["Si", 0.6667, 0.1667, 0.1645], ["Si", 0.8333, 0.5, 0.1645], ["Si", 0.0, 0.8333, 0.1645], ["Si", 0.0, 0.3333, 0.1645], ["C", 1.0, 0.5, 0.1781], ["C", 0.1667, 0.8333, 0.1781], ["C", 0.0, 0.0, 0.1781], ["C", 0.1667, 0.3333, 0.1781], ["C", 0.3333, 0.6667, 0.1781], ["C", 0.3333, 0.1667, 0.1781], ["C", 0.5, 0.5, 0.1781], ["C", 0.6667, 0.8333, 0.1781], ["C", 0.5, 1.0, 0.1781], ["C", 0.6667, 0.3333, 0.1781], ["C", 0.8333, 0.6667, 0.1781], ["C", 0.8333, 0.1667, 0.1781], ["Si", 1.0, 0.5, 0.2193], ["Si", 0.1667, 0.8333, 0.2193], ["Si", 0.0, 0.0, 0.2193], ["Si", 0.1667, 0.3333, 0.2193], ["Si", 0.3333, 0.6667, 0.2193], ["Si", 0.3333, 0.1667, 0.2193], ["Si", 0.5, 0.5, 0.2193], ["Si", 0.6667, 0.8333, 0.2193], ["Si", 0.5, 1.0, 0.2193], ["Si", 0.6667, 0.3333, 0.2193], ["Si", 0.8333, 0.6667, 0.2193], ["Si", 0.8333, 0.1667, 0.2193], ["C", 0.1667, 0.6667, 0.2331], ["C", 0.3333, 0.0, 0.2331], ["C", 0.1667, 0.1667, 0.2331], ["C", 0.3333, 0.5, 0.2331], ["C", 0.5, 0.8333, 0.2331], ["C", 0.5, 0.3333, 0.2331], ["C", 0.6667, 0.6667, 0.2331], ["C", 0.8333, 0.0, 0.2331], ["C", 0.6667, 0.1667, 0.2331], ["C", 0.8333, 0.5, 0.2331], ["C", 0.0, 0.8333, 0.2331], ["C", 0.0, 0.3333, 0.2331], ["H", 0.1667, 0.6667, 0.2564], ["H", 0.3333, 0.0, 0.2564], ["H", 0.1667, 0.1667, 0.2564], ["H", 0.3333, 0.5, 0.2564], ["H", 0.5, 0.8333, 0.2564], ["H", 0.5, 0.3333, 0.2564], ["H", 0.6667, 0.6667, 0.2564], ["H", 0.8333, 0.0, 0.2564], ["H", 0.6667, 0.1667, 0.2564], ["H", 0.8333, 0.5, 0.2564], ["H", 0.0, 0.8333, 0.2564], ["H", 0.0, 0.3333, 0.2564], ["O", 0.3789, 0.06, 0.6806], ["Si", 0.6757, 0.6733, 0.6453], ["O", 0.2625, 0.2708, 0.7564], ["O", 0.913, 0.9388, 0.9033], ["O", 0.8038, 0.1814, 0.7635], ["O", 0.9663, 0.7164, 0.7946], ["O", 0.6691, 0.192, 0.92], ["O", 0.791, 0.7917, 0.7324], ["O", 0.3471, 0.2947, 0.6796], ["O", 0.7147, 0.5019, 0.8165], ["O", 0.092, 0.3599, 0.8342], ["O", 0.6634, 0.2269, 0.8646], ["O", 0.3924, 0.7058, 0.7767], ["Si", 0.271, 0.0206, 0.9434], ["O", 0.1922, 0.0949, 0.9268], ["Si", 0.681, 0.1319, 0.8882], ["O", 0.9222, 0.4805, 0.8288], ["O", 0.4726, 0.9845, 0.6313], ["Si", 0.4521, 0.2351, 0.6923], ["O", 0.098, 0.2774, 0.6825], ["O", 0.5197, 0.4962, 0.9659], ["Si", 0.2219, 0.261, 0.93], ["O", 0.0302, 0.4306, 0.7832], ["O", 0.7016, 0.3187, 0.6323], ["Si", 0.2577, 0.3706, 0.6681], ["Si", 0.1309, 0.8335, 0.7836], ["Si", 0.7527, 0.2353, 0.6545], ["O", 0.4708, 0.8429, 0.8258], ["O", 0.1549, 0.81, 0.6324], ["O", 0.6007, 0.6601, 0.9195], ["O", 0.3338, 0.538, 0.6795], ["Mg", 0.4799, 0.7318, 0.937], ["Mg", 0.4449, 0.0734, 0.784], ["O", 0.3164, 0.6809, 0.7247], ["Mg", 0.7698, 0.5982, 0.749], ["O", 0.8776, 0.3295, 0.6791], ["O", 0.1969, 0.6349, 0.8249], ["Si", 0.065, 0.4763, 0.8173], ["O", 0.437, 0.9498, 0.7526], ["Mg", 0.1462, 0.9868, 0.6568], ["O", 0.3613, 0.1513, 0.9665], ["Si", 0.3064, 0.8034, 0.8318], ["O", 0.8099, 0.1642, 0.9651], ["Mg", 0.1671, 0.6784, 0.9393], ["O", 0.2901, 0.8537, 0.8642], ["O", 0.5561, 0.484, 0.7555], ["Si", 0.9119, 0.3555, 0.7572], ["Si", 0.5533, 0.5008, 0.9311], ["O", 0.8636, 0.1267, 0.8174], ["Si", 0.1302, 0.1263, 0.7717], ["O", 0.1311, 0.1639, 0.8064], ["Si", 0.7381, 0.0905, 0.7937], ["O", 0.3145, 0.6603, 0.9644], ["O", 0.9744, 0.9817, 0.965], ["Si", 0.3789, 0.881, 0.8947], ["O", 0.1598, 0.6495, 0.678], ["O", 0.6272, 0.1385, 0.8052], ["O", 0.8305, 0.1282, 0.8884], ["O", 0.4336, 0.8332, 0.6787], ["Mg", 0.5438, 0.4833, 0.7997], ["O", 0.9694, 0.5249, 0.9613], ["O", 0.0284, 0.1075, 0.8584], ["O", 0.9998, 0.0087, 0.6321], ["Si", 0.8449, 0.7641, 0.7013], ["Si", 0.4724, 0.9898, 0.6665], ["O", 0.9983, 0.3549, 0.7278], ["Mg", 0.7992, 0.4309, 0.7048], ["O", 0.2982, 0.6652, 0.6303], ["O", 0.6501, 0.8336, 0.9646], ["O", 0.8261, 0.1596, 0.6335], ["O", 0.5658, 0.6611, 0.8108], ["O", 0.4394, 0.2227, 0.7276], ["Si", 0.8817, 0.6149, 0.824], ["O", 0.3266, 0.7311, 0.9112], ["O", 0.9843, 0.6777, 0.9183], ["Si", 0.0285, 0.1868, 0.8285], ["O", 0.7009, 0.4848, 0.9261], ["Si", 0.3353, 0.7795, 0.753], ["O", 0.527, 0.5353, 0.6329], ["O", 0.9835, 0.0832, 0.7571], ["O", 0.9276, 0.7174, 0.851], ["O", 0.1686, 0.742, 0.7609], ["Si", 0.3152, 0.6727, 0.6905], ["Mg", 0.8113, 0.8523, 0.9409], ["Si", 0.8614, 0.5748, 0.9414], ["O", 0.6391, 0.0989, 0.6736], ["O", 0.8664, 0.6296, 0.7085], ["Mg", 0.9598, 0.7958, 0.8876], ["O", 0.2141, 0.353, 0.6335], ["Mg", 0.8663, 0.9938, 0.6627], ["O", 0.8186, 0.4311, 0.7491], ["Si", 0.1528, 0.66, 0.6434], ["O", 0.2617, 0.8946, 0.809], ["O", 0.391, 0.3732, 0.9195], ["Si", 0.4325, 0.3139, 0.7552], ["Si", 0.6679, 0.1699, 0.9537], ["O", 0.1877, 0.8656, 0.9631], ["O", 0.0103, 0.5203, 0.6307], ["O", 0.699, 0.7074, 0.6792], ["Si", 0.9654, 0.1013, 0.891], ["O", 0.9723, 0.9008, 0.6841], ["O", 0.8342, 0.6746, 0.9652], ["Si", 0.5262, 0.7748, 0.7995], ["O", 0.339, 0.9783, 0.9164], ["O", 0.1602, 0.9866, 0.7709], ["Mg", 0.6989, 0.3142, 0.8285], ["O", 0.618, 0.3335, 0.6846], ["O", 0.0931, 0.2431, 0.9084], ["Mg", 0.8036, 0.9771, 0.7402], ["O", 0.6834, 0.8237, 0.6321], ["O", 0.5509, 0.9605, 0.8894], ["O", 0.1943, 0.3171, 0.9616], ["O", 0.6661, 0.9205, 0.7837], ["O", 0.6716, 0.3123, 0.9679], ["O", 0.8117, 0.6628, 0.6314], ["O", 0.3009, 0.1278, 0.6318], ["Si", 0.957, 0.2539, 0.6994], ["O", 0.8493, 0.0824, 0.7009], ["O", 0.4592, 0.2616, 0.7869], ["O", 0.5243, 0.0217, 0.9659]]}, "definitions": "The barrier for holes is the channel's valence edge less the insulator's, and that for electrons is the insulator's conduction edge less the channel's. By our own rule, the glass's valence edge passes over one filled level for every 20 anions, which in oxides usually puts it 0.2 to 0.7 eV under the highest, and with nitrogen can put it further. Its conduction edge passes over up to as many empty levels that are spread over fewer than ten atoms.", "run_times": ["r²SCAN and HSE06 on the channel's crystal (8 atoms): 8 s on 16 vCPUs (Intel Xeon).", "melt, quench and vibrations of the glass with PET-MAD, 6 runs (119 atoms): 2,478 to 2,575 s each on 4 vCPUs (AMD EPYC).", "r²SCAN relaxation of the glass in the DFT code, 6 runs (119 atoms): 84 to 289 s each on 16 vCPUs (AMD EPYC).", "levels of the glass in the DFT code, once with HSE06 and twice with dielectric-dependent PBE0, 6 runs (119 atoms): 257 to 471 s each on 16 vCPUs (AMD EPYC, Intel Xeon).", "melt and quench of the insulator on the channel with PET-MAD, 10 runs (288 atoms): 910 to 1,775 s each on 16 vCPUs (AMD EPYC, Intel Xeon).", "r²SCAN relaxation of the stack in the DFT code, 10 runs (384 atoms): 166 to 439 s each on 16 vCPUs (AMD EPYC, Intel Xeon)."]}